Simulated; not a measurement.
{"material": "amorphous Sn₆₀Zn₄₀ oxide", "nominal_atomic_percent": {"O": 61.54, "Sn": 23.08, "Zn": 15.38}, "how_its_cells_were_made": "The learned potential PET-MAD-S 1.6 cooled 6 melts of about 100 atoms (starting temperature 3200 to 3500 K) at 69 to 77 K/ps, with its pressure corrected to DFT's, to 45% of their starting temperature, and then to 300 K in a few ps. VASP, in r²SCAN+rVV10 without spin, then relaxed each glass's atoms and volume at 0 K. Springs kept the hot anions from pairing. So fast a quench leaves more disorder than a real glass has, and the composition may really crystallise or unmix.", "cell": "Number 1 of 6. One cell's values scatter about the glass's.", "atoms_in_the_cell": {"O": 61, "Sn": 23, "Zn": 15}, "structure": {"method": "A learned potential's quench, last relaxed in r²SCAN+rVV10 by our DFT code.", "cubic_cell_side_angstrom": 10.669, "positions_angstrom": {"O": [[10.58, 3.26, 2.5], [7.96, 0.35, 8.88], [9.49, 2.79, 8.06], [0.53, 2.67, 10.64], [3.74, 10.16, 10.33], [0.12, 5.41, 0.4], [6.78, 1.62, 1.61], [5.24, 4.14, 2.92], [8.35, 3.22, 10.49], [2.14, 9.14, 4.38], [9.43, 0.66, 0.86], [5.92, 7.02, 6.72], [5.46, 1.79, 10.02], [5.27, 10.03, 7.69], [7.54, 8.96, 3.02], [8.65, 5.63, 6.88], [1.37, 2.23, 6.34], [1.31, 4.45, 8.21], [3.94, 4.8, 8.13], [8.11, 8.57, 6.5], [2.17, 1.68, 8.8], [3.85, 2.04, 1.94], [2.75, 4.48, 1.1], [2.22, 3.32, 3.53], [0.6, 1.19, 4.18], [0.23, 7.63, 5.88], [5.69, 4.66, 0.2], [4.67, 7.22, 0.85], [7.82, 6.8, 1.36], [0.93, 5.11, 5.13], [5.8, 1.75, 4.29], [1.68, 7.56, 0.44], [0.91, 7.33, 8.48], [6.93, 4.02, 8.31], [3.78, 3.83, 5.69], [0.27, 6.7, 2.99], [9.83, 8.52, 0.82], [9.14, 5.62, 9.39], [8.72, 1.29, 3.33], [10.59, 10.44, 6.54], [3.11, 6.85, 6.16], [7.14, 1.75, 6.91], [5.25, 9.96, 2.39], [2.6, 9.85, 7.2], [6.56, 4.45, 5.39], [9.23, 3.64, 5.05], [6.91, 9.46, 0.29], [6.68, 6.6, 9.46], [7.84, 4.26, 2.05], [8.47, 6.58, 4.17], [8.98, 8.23, 9.04], [4.36, 1.78, 7.33], [3.53, 0.84, 4.84], [1.5, 0.74, 1.61], [10.67, 10.34, 9.21], [10.07, 9.28, 3.58], [5.87, 6.82, 3.36], [2.86, 6.55, 3.13], [7.14, 10.43, 5.2], [3.81, 7.5, 8.73], [4.91, 9.19, 5.22]], "Sn": [[8.03, 3.7, 6.61], [7.74, 7.08, 7.84], [1.69, 0.18, 5.47], [10.44, 4.02, 9.42], [8.81, 9.87, 10.28], [1.71, 7.07, 4.68], [7.62, 5.24, 0.03], [8.86, 2.46, 1.71], [1.58, 6.0, 1.66], [9.26, 7.75, 2.64], [10.51, 7.2, 10.09], [2.81, 3.22, 7.45], [5.36, 2.97, 1.13], [3.66, 0.37, 8.59], [5.44, 0.63, 5.99], [7.19, 2.18, 8.99], [1.79, 2.72, 1.63], [4.05, 2.75, 4.03], [6.99, 0.35, 3.26], [4.29, 8.31, 6.94], [0.47, 3.19, 4.59], [6.24, 8.13, 1.68], [7.07, 5.2, 3.64]], "Zn": [[4.42, 5.83, 2.29], [8.07, 10.51, 7.0], [6.72, 8.24, 4.96], [0.13, 1.31, 7.87], [0.66, 9.03, 7.74], [3.32, 8.28, 10.47], [0.84, 0.66, 10.53], [5.43, 0.07, 0.46], [10.53, 0.2, 2.67], [4.86, 5.92, 9.46], [4.99, 5.2, 6.43], [9.88, 5.93, 5.48], [2.33, 6.17, 7.94], [3.8, 9.72, 3.63], [9.68, 9.04, 5.4]]}}, "density": {"method": "The volume that VASP's r²SCAN+rVV10 gave after the learned potential's quench.", "known_error": "It was 4% from the measured density (root mean square) in 45 oxide glasses and dense films.", "g_per_cm3": 6.41}, "thermal_conductivity": {"method": "Calculated by the harmonic theory of Allen and Feldman, in r²SCAN+rVV10 without spin, by our plane-wave PAW DFT code. That relaxed the cell's atoms again at its volume, to 0.003 eV/Å, and found its force constants by perturbation theory, at 500 eV and Γ. They were interpolated to 4×4×4 wavevectors, with the long-ranged forces of the Born charges. A mode's diffusivity sums its couplings to the others by the heat flux, and we gave that sum's delta function a Gaussian's standard deviation of 1 meV, which is four spacings of the lower half of the modes. The modes have Bose–Einstein statistics, and the structure is frozen at every temperature. Anharmonicity, the long free paths of sound waves, any electrons' heat and a film's interfaces are left out.", "known_error": "It usually reads low, and it failed its check on films. For about 55 bulk oxide glasses at room temperature, it gave a median 0.8 of the measured value, and 0.65 to 1.1 for eight in ten. About a quarter of those were measured as diffusivities, which we multiplied by our own heat capacities. For 19 oxide and nitride films the median was 0.8 too, but that range was 0.5 to 1.6, and it predicted the changes between one laboratory's films no better than assuming none. In–Zn and In–Ga–Zn oxides read 0.45 to 0.75, and no oxide of Hf or Zr could be checked. Other temperatures are nearly unchecked, and the cold values can be much lower still, as Si₃N₄'s was at 100 K.", "at_300_k_w_per_m_k": 0.845, "along_x_y_and_z_at_300_k_w_per_m_k": [0.818, 0.896, 0.822], "by_temperature_w_per_m_k": {"100 K": 0.468, "150 K": 0.62, "200 K": 0.724, "250 K": 0.795, "300 K": 0.845, "400 K": 0.906, "500 K": 0.939, "600 K": 0.959}}, "dielectric_response": {"method": "Perturbation theory in r²SCAN+rVV10 by our DFT code, on a shifted 2×2×2 mesh, with the ions' part from the harmonic modes at Γ. One soft mode can dominate that part in a cell.", "known_error": "These weren't themselves checked against measurements. In 356 oxide cells both constants were a median 2% above those of a method in VASP, whose static constant erred by about 25% against measured oxides. That one was 1.6 to 1.8 times too high for five of nine films with much La or Zr, and only 0.4 to 0.6 of the four highest measured constants, those of Nb₂O₅, SrTa₂O₆, LaLuO₃ and a bismuth borate.", "electronic_dielectric_constant": 4.34, "static_dielectric_constant": 16.2, "mean_born_charges_e": {"O": -2.08, "Sn": 4.05, "Zn": 2.23}}, "run_times": ["r²SCAN+rVV10 relaxation, perturbation theory with a field and Allen–Feldman sums in our DFT code (99 atoms): 682 s on 16 vCPUs (AMD EPYC)."]}